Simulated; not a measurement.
{"formula": "Li6Sr3Ta2O11", "space_group": "Pmma", "property": "infrared spectrum", "method": {"name": "r²SCAN, from the harmonic vibrations at Γ and the Born charges", "program": "dft", "known_error": "In our tests of r²SCAN on 200 measured infrared and Raman lines of 41 crystals, half of the frequencies were within 1.6% and nine in ten within 7%, soft ones worst, but no intensity was compared with a measurement."}, "notes": ["By symmetry, the optical modes are 18Ag + 12B1g + 15B2g + 18B3g, seen in Raman spectra alone; 21B1u + 16B2u + 18B3u, seen in infrared spectra alone; and 11Au, seen in neither.", "Only a few kinds of bond are examined in naming a mode's motion, so it may also stretch others.", "The lines are at their harmonic, transverse frequencies. Stability away from Γ wasn't calculated. Intensities are areas, averaged over directions and for a mole of the formula as it's written. A relative one has the largest as 100, and is null where symmetry forbids the line. Brackets give the direction of the field that is absorbed. Only the main shares of the kinetic energy are given.", "The values leave out spin–orbit coupling.", "The remaining notes are on the crystal's structure and ground state.", "In a wide-gap oxide of Ti, V, Nb, Ta, Mo or W, the gap in r²SCAN is typically 0 to 15% below the measured edge of absorption, by our tests."], "caution": "Some of these results are doubtful; see the notes after them.", "structure": {"cell": {"a": 10.566, "b": 8.329, "c": 5.816}, "sites": [["Li", "4g", 0, 0.3561, 0], ["Li", "4k", 0.25, 0.1457, 0.15], ["Li", "4k", 0.25, 0.315, 0.7813], ["Sr", "2e", 0.25, 0, 0.6166], ["Sr", "4h", 0, 0.2633, 0.5], ["Ta", "2a", 0, 0, 0], ["Ta", "2f", 0.25, 0.5, 0.2616], ["O", "2f", 0.25, 0.5, 0.9414], ["O", "4i", 0.1071, 0, 0.2813], ["O", "4j", 0.061, 0.5, 0.2511], ["O", "4k", 0.25, 0.3014, 0.4297], ["O", "8l", 0.1105, 0.1739, 0.8684]], "relaxed_in": "r²SCAN", "starting_structure": "a measured one from the Crystallography Open Database"}, "values": {"infrared_active_lines": 55, "strongest_line_cm-1": 309, "its_intensity_km_per_mol": 1443, "total_intensity_km_per_mol": 15322, "highest_polar_longitudinal_frequency_cm-1": 825, "lines": [{"frequency_cm-1": 63, "symmetry": "B3u (∥ a)", "relative_intensity": 1, "raman_active": false, "kinetic_energy": "Sr 38%, O 31%, Ta 29%"}, {"frequency_cm-1": 88, "symmetry": "Au", "relative_intensity": null, "raman_active": false, "kinetic_energy": "Ta 47%, Sr 39%"}, {"frequency_cm-1": 95, "symmetry": "B2g", "relative_intensity": null, "raman_active": true, "kinetic_energy": "Ta 52%, Sr 35%"}, {"frequency_cm-1": 98, "symmetry": "B3g", "relative_intensity": null, "raman_active": true, "kinetic_energy": "Ta 42%, Sr 41%"}, {"frequency_cm-1": 101, "symmetry": "B1u (∥ c)", "relative_intensity": 0, "raman_active": false, "kinetic_energy": "Ta 55%, Sr 31%"}, {"frequency_cm-1": 101, "symmetry": "Ag", "relative_intensity": null, "raman_active": true, "kinetic_energy": "Ta 70%, O 16%"}, {"frequency_cm-1": 103, "symmetry": "B3u (∥ a)", "relative_intensity": 4, "raman_active": false, "kinetic_energy": "Ta 65%, O 18%"}, {"frequency_cm-1": 109, "symmetry": "B3g", "relative_intensity": null, "raman_active": true, "kinetic_energy": "Sr 71%, O 15%"}, {"frequency_cm-1": 113, "symmetry": "B1g", "relative_intensity": null, "raman_active": true, "kinetic_energy": "Sr 75%, O 20%"}, {"frequency_cm-1": 124, "symmetry": "B3g", "relative_intensity": null, "raman_active": true, "kinetic_energy": "Sr 72%"}, {"frequency_cm-1": 125, "symmetry": "Au", "relative_intensity": null, "raman_active": false, "kinetic_energy": "Sr 55%, Ta 34%"}, {"frequency_cm-1": 127, "symmetry": "B1g", "relative_intensity": null, "raman_active": true, "kinetic_energy": "Sr 89%"}, {"frequency_cm-1": 127, "symmetry": "B2u (∥ b)", "relative_intensity": 4, "raman_active": false, "kinetic_energy": "Sr 66%, Ta 24%"}, {"frequency_cm-1": 135, "symmetry": "B3u (∥ a)", "relative_intensity": 8, "raman_active": false, "kinetic_energy": "O 46%, Ta 38%"}, {"frequency_cm-1": 135, "symmetry": "B1u (∥ c)", "relative_intensity": 2, "raman_active": false, "kinetic_energy": "Sr 53%, Ta 39%"}, {"frequency_cm-1": 136, "symmetry": "B2g", "relative_intensity": null, "raman_active": true, "kinetic_energy": "Sr 67%, Ta 21%"}, {"frequency_cm-1": 137, "symmetry": "B2u (∥ b)", "relative_intensity": 0, "raman_active": false, "kinetic_energy": "Sr 57%, Ta 31%"}, {"frequency_cm-1": 141, "symmetry": "B3u (∥ a)", "relative_intensity": 6, "raman_active": false, "kinetic_energy": "Sr 61%, Ta 22%"}, {"frequency_cm-1": 145, "symmetry": "B2u (∥ b)", "relative_intensity": 4, "raman_active": false, "kinetic_energy": "Ta 59%, Sr 26%"}, {"frequency_cm-1": 148, "symmetry": "Ag", "relative_intensity": null, "raman_active": true, "kinetic_energy": "Sr 81%"}, {"frequency_cm-1": 148, "symmetry": "B1u (∥ c)", "relative_intensity": 0, "raman_active": false, "kinetic_energy": "Sr 91%"}, {"frequency_cm-1": 151, "symmetry": "B3g", "relative_intensity": null, "raman_active": true, "kinetic_energy": "Sr 58%, Ta 22%"}, {"frequency_cm-1": 155, "symmetry": "B1u (∥ c)", "relative_intensity": 2, "raman_active": false, "kinetic_energy": "Ta 70%, Sr 19%"}, {"frequency_cm-1": 156, "symmetry": "B3u (∥ a)", "relative_intensity": 24, "raman_active": false, "kinetic_energy": "Sr 43%, O 25%, Ta 18%"}, {"frequency_cm-1": 157, "symmetry": "Ag", "relative_intensity": null, "raman_active": true, "kinetic_energy": "Sr 89%"}, {"frequency_cm-1": 160, "symmetry": "B2g", "relative_intensity": null, "raman_active": true, "kinetic_energy": "O 86%"}, {"frequency_cm-1": 175, "symmetry": "B3u (∥ a)", "relative_intensity": 3, "raman_active": false, "kinetic_energy": "Sr 75%, O 20%"}, {"frequency_cm-1": 183, "symmetry": "B1g", "relative_intensity": null, "raman_active": true, "kinetic_energy": "O 62%, Sr 24%"}, {"frequency_cm-1": 184, "symmetry": "B1u (∥ c)", "relative_intensity": 20, "raman_active": false, "kinetic_energy": "Sr 45%, Ta 37%"}, {"frequency_cm-1": 188, "symmetry": "B2g", "relative_intensity": null, "raman_active": true, "kinetic_energy": "Sr 80%"}, {"frequency_cm-1": 206, "symmetry": "B3g", "relative_intensity": null, "raman_active": true, "kinetic_energy": "O 76%"}, {"frequency_cm-1": 209, "symmetry": "B1g", "relative_intensity": null, "raman_active": true, "kinetic_energy": "Li 65%, O 31%"}, {"frequency_cm-1": 215, "symmetry": "Au", "relative_intensity": null, "raman_active": false, "kinetic_energy": "Li 56%, O 43%", "motion": "stretches Li–O"}, {"frequency_cm-1": 221, "symmetry": "B2g", "relative_intensity": null, "raman_active": true, "kinetic_energy": "O 93%"}, {"frequency_cm-1": 224, "symmetry": "B3u (∥ a)", "relative_intensity": 50, "raman_active": false, "kinetic_energy": "O 49%, Li 36%", "motion": "stretches Li–O"}, {"frequency_cm-1": 228, "symmetry": "Au", "relative_intensity": null, "raman_active": false, "kinetic_energy": "O 83%"}, {"frequency_cm-1": 228, "symmetry": "B3g", "relative_intensity": null, "raman_active": true, "kinetic_energy": "Li 53%, Sr 29%, O 17%"}, {"frequency_cm-1": 239, "symmetry": "B3u (∥ a)", "relative_intensity": 5, "raman_active": false, "kinetic_energy": "O 63%"}, {"frequency_cm-1": 243, "symmetry": "Ag", "relative_intensity": null, "raman_active": true, "kinetic_energy": "O 93%"}, {"frequency_cm-1": 245, "symmetry": "B2u (∥ b)", "relative_intensity": 0, "raman_active": false, "kinetic_energy": "O 78%"}, {"frequency_cm-1": 249, "symmetry": "B2u (∥ b)", "relative_intensity": 1, "raman_active": false, "kinetic_energy": "O 75%, Li 24%"}, {"frequency_cm-1": 253, "symmetry": "B1u (∥ c)", "relative_intensity": 39, "raman_active": false, "kinetic_energy": "O 50%, Li 38%"}, {"frequency_cm-1": 258, "symmetry": "B1g", "relative_intensity": null, "raman_active": true, "kinetic_energy": "Li 69%, O 29%", "motion": "stretches Li–O"}, {"frequency_cm-1": 261, "symmetry": "B3g", "relative_intensity": null, "raman_active": true, "kinetic_energy": "Li 54%, O 43%"}, {"frequency_cm-1": 262, "symmetry": "B3u (∥ a)", "relative_intensity": 3, "raman_active": false, "kinetic_energy": "Li 51%, O 32%"}, {"frequency_cm-1": 266, "symmetry": "B1g", "relative_intensity": null, "raman_active": true, "kinetic_energy": "O 64%, Li 34%", "motion": "stretches Li–O"}, {"frequency_cm-1": 270, "symmetry": "B2u (∥ b)", "relative_intensity": 0, "raman_active": false, "kinetic_energy": "Li 73%, O 20%"}, {"frequency_cm-1": 272, "symmetry": "B1g", "relative_intensity": null, "raman_active": true, "kinetic_energy": "O 92%"}, {"frequency_cm-1": 279, "symmetry": "B3g", "relative_intensity": null, "raman_active": true, "kinetic_energy": "O 54%, Li 41%", "motion": "stretches Li–O"}, {"frequency_cm-1": 283, "symmetry": "B1u (∥ c)", "relative_intensity": 6, "raman_active": false, "kinetic_energy": "O 69%, Li 23%"}, {"frequency_cm-1": 290, "symmetry": "B3g", "relative_intensity": null, "raman_active": true, "kinetic_energy": "O 60%, Li 32%"}, {"frequency_cm-1": 290, "symmetry": "Au", "relative_intensity": null, "raman_active": false, "kinetic_energy": "O 88%"}, {"frequency_cm-1": 297, "symmetry": "B1u (∥ c)", "relative_intensity": 0, "raman_active": false, "kinetic_energy": "O 56%, Li 42%"}, {"frequency_cm-1": 301, "symmetry": "B2u (∥ b)", "relative_intensity": 3, "raman_active": false, "kinetic_energy": "O 58%, Li 42%"}, {"frequency_cm-1": 309, "symmetry": "B3u (∥ a)", "relative_intensity": 100, "raman_active": false, "kinetic_energy": "O 77%, Ta 15%"}, {"frequency_cm-1": 310, "symmetry": "Ag", "relative_intensity": null, "raman_active": true, "kinetic_energy": "Li 73%, O 21%", "motion": "stretches Li–O"}, {"frequency_cm-1": 313, "symmetry": "B1u (∥ c)", "relative_intensity": 0, "raman_active": false, "kinetic_energy": "Li 49%, O 43%", "motion": "stretches Li–O"}, {"frequency_cm-1": 314, "symmetry": "B2g", "relative_intensity": null, "raman_active": true, "kinetic_energy": "Li 48%, O 40%", "motion": "stretches Li–O"}, {"frequency_cm-1": 315, "symmetry": "Au", "relative_intensity": null, "raman_active": false, "kinetic_energy": "O 70%, Li 28%"}, {"frequency_cm-1": 318, "symmetry": "B2u (∥ b)", "relative_intensity": 93, "raman_active": false, "kinetic_energy": "O 73%"}, {"frequency_cm-1": 318, "symmetry": "B3g", "relative_intensity": null, "raman_active": true, "kinetic_energy": "O 80%, Li 19%"}, {"frequency_cm-1": 327, "symmetry": "Ag", "relative_intensity": null, "raman_active": true, "kinetic_energy": "O 79%"}, {"frequency_cm-1": 330, "symmetry": "B1u (∥ c)", "relative_intensity": 89, "raman_active": false, "kinetic_energy": "O 66%, Li 22%"}, {"frequency_cm-1": 336, "symmetry": "B3u (∥ a)", "relative_intensity": 35, "raman_active": false, "kinetic_energy": "O 74%, Li 18%", "motion": "stretches Li–O"}, {"frequency_cm-1": 337, "symmetry": "Au", "relative_intensity": null, "raman_active": false, "kinetic_energy": "Li 54%, O 45%", "motion": "stretches Li–O"}, {"frequency_cm-1": 340, "symmetry": "B2u (∥ b)", "relative_intensity": 7, "raman_active": false, "kinetic_energy": "O 61%, Li 38%", "motion": "stretches Li–O"}, {"frequency_cm-1": 341, "symmetry": "B3g", "relative_intensity": null, "raman_active": true, "kinetic_energy": "O 63%, Li 32%"}, {"frequency_cm-1": 356, "symmetry": "B2u (∥ b)", "relative_intensity": 26, "raman_active": false, "kinetic_energy": "O 76%, Li 21%", "motion": "stretches Li–O"}, {"frequency_cm-1": 366, "symmetry": "B2g", "relative_intensity": null, "raman_active": true, "kinetic_energy": "Li 72%, O 25%", "motion": "stretches Li–O"}, {"frequency_cm-1": 370, "symmetry": "Au", "relative_intensity": null, "raman_active": false, "kinetic_energy": "O 57%, Li 37%"}, {"frequency_cm-1": 377, "symmetry": "B1u (∥ c)", "relative_intensity": 0, "raman_active": false, "kinetic_energy": "O 85%"}, {"frequency_cm-1": 377, "symmetry": "B2u (∥ b)", "relative_intensity": 76, "raman_active": false, "kinetic_energy": "Li 81%, O 15%", "motion": "stretches Li–O"}, {"frequency_cm-1": 378, "symmetry": "B3g", "relative_intensity": null, "raman_active": true, "kinetic_energy": "O 55%, Li 42%"}, {"frequency_cm-1": 382, "symmetry": "B1g", "relative_intensity": null, "raman_active": true, "kinetic_energy": "O 86%"}, {"frequency_cm-1": 385, "symmetry": "B3u (∥ a)", "relative_intensity": 0, "raman_active": false, "kinetic_energy": "Li 46%, O 45%"}, {"frequency_cm-1": 386, "symmetry": "B2g", "relative_intensity": null, "raman_active": true, "kinetic_energy": "O 83%, Li 15%"}, {"frequency_cm-1": 390, "symmetry": "B1u (∥ c)", "relative_intensity": 6, "raman_active": false, "kinetic_energy": "O 56%, Li 40%", "motion": "stretches Li–O"}, {"frequency_cm-1": 397, "symmetry": "Ag", "relative_intensity": null, "raman_active": true, "kinetic_energy": "O 85%"}, {"frequency_cm-1": 399, "symmetry": "Au", "relative_intensity": null, "raman_active": false, "kinetic_energy": "Li 61%, O 37%", "motion": "stretches Li–O"}, {"frequency_cm-1": 402, "symmetry": "B2g", "relative_intensity": null, "raman_active": true, "kinetic_energy": "O 93%"}, {"frequency_cm-1": 405, "symmetry": "B3g", "relative_intensity": null, "raman_active": true, "kinetic_energy": "Li 56%, O 42%", "motion": "stretches Li–O"}, {"frequency_cm-1": 409, "symmetry": "B3u (∥ a)", "relative_intensity": 3, "raman_active": false, "kinetic_energy": "O 79%, Li 16%"}, {"frequency_cm-1": 410, "symmetry": "Ag", "relative_intensity": null, "raman_active": true, "kinetic_energy": "O 58%, Li 41%", "motion": "stretches Li–O"}, {"frequency_cm-1": 410, "symmetry": "B1g", "relative_intensity": null, "raman_active": true, "kinetic_energy": "O 54%, Li 45%", "motion": "stretches Li–O"}, {"frequency_cm-1": 433, "symmetry": "B2u (∥ b)", "relative_intensity": 0, "raman_active": false, "kinetic_energy": "Li 68%, O 31%", "motion": "stretches Li–O"}, {"frequency_cm-1": 434, "symmetry": "B3u (∥ a)", "relative_intensity": 67, "raman_active": false, "kinetic_energy": "Li 64%, O 27%", "motion": "stretches Li–O"}, {"frequency_cm-1": 436, "symmetry": "B1g", "relative_intensity": null, "raman_active": true, "kinetic_energy": "Li 55%, O 44%"}, {"frequency_cm-1": 437, "symmetry": "B3g", "relative_intensity": null, "raman_active": true, "kinetic_energy": "Li 88%", "motion": "stretches Li–O"}, {"frequency_cm-1": 441, "symmetry": "Ag", "relative_intensity": null, "raman_active": true, "kinetic_energy": "O 85%"}, {"frequency_cm-1": 459, "symmetry": "B2g", "relative_intensity": null, "raman_active": true, "kinetic_energy": "O 71%, Li 28%"}, {"frequency_cm-1": 461, "symmetry": "B2g", "relative_intensity": null, "raman_active": true, "kinetic_energy": "O 97%"}, {"frequency_cm-1": 463, "symmetry": "B1g", "relative_intensity": null, "raman_active": true, "kinetic_energy": "Li 86%", "motion": "stretches Li–O"}, {"frequency_cm-1": 466, "symmetry": "B1u (∥ c)", "relative_intensity": 11, "raman_active": false, "kinetic_energy": "Li 66%, O 31%", "motion": "stretches Li–O"}, {"frequency_cm-1": 472, "symmetry": "Ag", "relative_intensity": null, "raman_active": true, "kinetic_energy": "Li 60%, O 39%", "motion": "stretches Li–O"}, {"frequency_cm-1": 472, "symmetry": "B3g", "relative_intensity": null, "raman_active": true, "kinetic_energy": "Li 65%, O 34%", "motion": "stretches Li–O"}, {"frequency_cm-1": 479, "symmetry": "B3u (∥ a)", "relative_intensity": 3, "raman_active": false, "kinetic_energy": "O 86%", "motion": "stretches Ta–O and Li–O"}, {"frequency_cm-1": 487, "symmetry": "B2u (∥ b)", "relative_intensity": 0, "raman_active": false, "kinetic_energy": "O 61%, Li 34%"}, {"frequency_cm-1": 499, "symmetry": "B3u (∥ a)", "relative_intensity": 11, "raman_active": false, "kinetic_energy": "Li 59%, O 38%", "motion": "stretches Li–O"}, {"frequency_cm-1": 499, "symmetry": "B1u (∥ c)", "relative_intensity": 13, "raman_active": false, "kinetic_energy": "Li 69%, O 30%", "motion": "stretches Li–O"}, {"frequency_cm-1": 503, "symmetry": "B2g", "relative_intensity": null, "raman_active": true, "kinetic_energy": "Li 83%, O 16%", "motion": "stretches Li–O"}, {"frequency_cm-1": 505, "symmetry": "Au", "relative_intensity": null, "raman_active": false, "kinetic_energy": "O 75%, Li 24%", "motion": "stretches Li–O"}, {"frequency_cm-1": 505, "symmetry": "Ag", "relative_intensity": null, "raman_active": true, "kinetic_energy": "Li 90%", "motion": "stretches Li–O"}, {"frequency_cm-1": 512, "symmetry": "B1u (∥ c)", "relative_intensity": 32, "raman_active": false, "kinetic_energy": "Li 86%", "motion": "stretches Li–O"}, {"frequency_cm-1": 516, "symmetry": "B3u (∥ a)", "relative_intensity": 11, "raman_active": false, "kinetic_energy": "O 89%", "motion": "stretches Ta–O"}, {"frequency_cm-1": 521, "symmetry": "Ag", "relative_intensity": null, "raman_active": true, "kinetic_energy": "Li 66%, O 33%", "motion": "stretches Li–O"}, {"frequency_cm-1": 528, "symmetry": "Au", "relative_intensity": null, "raman_active": false, "kinetic_energy": "O 84%", "motion": "stretches Ta–O"}, {"frequency_cm-1": 534, "symmetry": "B1u (∥ c)", "relative_intensity": 7, "raman_active": false, "kinetic_energy": "O 85%", "motion": "stretches Ta–O"}, {"frequency_cm-1": 545, "symmetry": "B3u (∥ a)", "relative_intensity": 49, "raman_active": false, "kinetic_energy": "O 67%, Li 29%", "motion": "stretches Ta–O"}, {"frequency_cm-1": 546, "symmetry": "B1g", "relative_intensity": null, "raman_active": true, "kinetic_energy": "O 97%", "motion": "stretches Ta–O"}, {"frequency_cm-1": 560, "symmetry": "Ag", "relative_intensity": null, "raman_active": true, "kinetic_energy": "O 77%, Li 23%", "motion": "stretches Ta–O"}, {"frequency_cm-1": 562, "symmetry": "B2g", "relative_intensity": null, "raman_active": true, "kinetic_energy": "O 96%", "motion": "stretches Ta–O"}, {"frequency_cm-1": 567, "symmetry": "B1u (∥ c)", "relative_intensity": 31, "raman_active": false, "kinetic_energy": "O 70%, Li 26%", "motion": "stretches Ta–O"}, {"frequency_cm-1": 572, "symmetry": "B2u (∥ b)", "relative_intensity": 83, "raman_active": false, "kinetic_energy": "O 89%", "motion": "stretches Ta–O"}, {"frequency_cm-1": 587, "symmetry": "B3g", "relative_intensity": null, "raman_active": true, "kinetic_energy": "O 94%", "motion": "stretches Ta–O"}, {"frequency_cm-1": 593, "symmetry": "Ag", "relative_intensity": null, "raman_active": true, "kinetic_energy": "O 75%, Li 24%", "motion": "stretches Ta–O"}, {"frequency_cm-1": 597, "symmetry": "B2g", "relative_intensity": null, "raman_active": true, "kinetic_energy": "O 73%, Li 18%", "motion": "stretches Ta–O"}, {"frequency_cm-1": 615, "symmetry": "B1u (∥ c)", "relative_intensity": 2, "raman_active": false, "kinetic_energy": "Li 78%, O 21%", "motion": "stretches Li–O"}, {"frequency_cm-1": 627, "symmetry": "B3g", "relative_intensity": null, "raman_active": true, "kinetic_energy": "O 64%, Li 30%", "motion": "stretches Li–O and Ta–O"}, {"frequency_cm-1": 629, "symmetry": "Ag", "relative_intensity": null, "raman_active": true, "kinetic_energy": "O 54%, Li 46%", "motion": "stretches Li–O and Ta–O"}, {"frequency_cm-1": 630, "symmetry": "B2u (∥ b)", "relative_intensity": 0, "raman_active": false, "kinetic_energy": "O 59%, Li 36%", "motion": "stretches Li–O and Ta–O"}, {"frequency_cm-1": 666, "symmetry": "B1u (∥ c)", "relative_intensity": 22, "raman_active": false, "kinetic_energy": "O 90%", "motion": "stretches Ta–O"}, {"frequency_cm-1": 688, "symmetry": "B3g", "relative_intensity": null, "raman_active": true, "kinetic_energy": "O 50%, Li 46%", "motion": "stretches Li–O"}, {"frequency_cm-1": 692, "symmetry": "Ag", "relative_intensity": null, "raman_active": true, "kinetic_energy": "O 85%", "motion": "stretches Ta–O"}, {"frequency_cm-1": 693, "symmetry": "B1u (∥ c)", "relative_intensity": 55, "raman_active": false, "kinetic_energy": "O 86%", "motion": "stretches Ta–O"}, {"frequency_cm-1": 699, "symmetry": "B2u (∥ b)", "relative_intensity": 33, "raman_active": false, "kinetic_energy": "O 56%, Li 39%", "motion": "stretches Li–O and Ta–O"}, {"frequency_cm-1": 755, "symmetry": "Ag", "relative_intensity": null, "raman_active": true, "kinetic_energy": "O 95%", "motion": "stretches Ta–O"}, {"frequency_cm-1": 755, "symmetry": "B2g", "relative_intensity": null, "raman_active": true, "kinetic_energy": "O 93%", "motion": "stretches Ta–O"}, {"frequency_cm-1": 805, "symmetry": "B1u (∥ c)", "relative_intensity": 11, "raman_active": false, "kinetic_energy": "O 91%", "motion": "stretches Ta–O"}, {"frequency_cm-1": 806, "symmetry": "Ag", "relative_intensity": null, "raman_active": true, "kinetic_energy": "O 90%", "motion": "stretches Ta–O"}]}, "ground_state": {"method": "r²SCAN", "program": "dft", "energy_above_hull_meV_per_atom": 0, "magnetic_order": "none"}, "notes_on_the_results": {"notes": ["The second strongest line, at 318 cm⁻¹, is 93% as strong as the strongest, so a small error could make them change places.", "The Born charges, as means over directions and each element's atoms, are 1.06 for Li, 2.52 for Sr, 5.09 for Ta and −2.19 for O. A line's dipole needn't follow from the mean Born charges, since their principal values run from 0.70 to 1.25 for Li, from 2.11 to 3.07 for Sr, from 3.95 to 5.84 for Ta and from −3.67 to −1.19 for O."]}, "run_times": {"this_property": ["r²SCAN DFPT Γ-point phonons, permittivity and Born charges with their ground state (44 atoms, 24 k-points, further k-points of its own for the field's response): 1.9 min on 16 vCPUs (AMD EPYC)."]}}